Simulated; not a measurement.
{"formula": "CsRbSiTeSe2", "space_group": "C2/m", "property": "electric field gradients and quadrupole couplings", "method": {"name": "r²SCAN+rVV10", "program": "dft", "known_error": "In our tests on 74 crystals, 83 quadrupole couplings of various elements lay typically 10% from the measured ones, and within 25% four times in five, though small ones can be far off."}, "notes": ["The gradients are for atoms at rest. Vzz is the tensor's principal value of largest size. A coupling is the size of eQVzz/h, for the isotope's tabulated quadrupole moment Q (Stone, IAEA, INDC(NDS)-0833, 2021). A site's number counts its element's sites in the structure's order.", "Spin–orbit coupling is left out, which can move the gradients at and beside Te. In our tests it moved some heavy elements' by next to nothing, and Bi's in Bi₂Se₃ by over half.", "The remaining notes are on the crystal's structure and ground state.", "The gap in r²SCAN+rVV10 is typically 20 to 30% too narrow, by our tests."], "values": {"sites": {"Cs": {"Vzz_1e21_V_per_m2": 3.82, "asymmetry": 0.09, "isotope": "133Cs", "quadrupole_coupling_size_MHz": 0.317, "highest_NQR_line_MHz": 0.068}, "Rb": {"Vzz_1e21_V_per_m2": 3.16, "asymmetry": 0.5, "Vzz_axis": "at 51° to its shortest bond (to Se)", "isotope": "87Rb", "quadrupole_coupling_size_MHz": 10.2, "highest_NQR_line_MHz": 5.31}, "Si": {"Vzz_1e21_V_per_m2": -3.03, "asymmetry": 0.73}, "Te": {"Vzz_1e21_V_per_m2": 54.1, "asymmetry": 0.11}, "Se1": {"Vzz_1e21_V_per_m2": -29.2, "asymmetry": 0.52}, "Se2": {"Vzz_1e21_V_per_m2": 30.1, "asymmetry": 0.16}}}, "structure": {"cell": {"a": 14.242, "b": 7.328, "c": 10.45, "beta": 126.08}, "sites": [["Cs", "4i", 0.2187, 0, 0.839], ["Rb", "4i", 0.4245, 0, 0.6381], ["Si", "4i", 0.1164, 0, 0.1781], ["Te", "4i", 0.108, 0, 0.4062], ["Se", "4g", 0, 0.2363, 0], ["Se", "4i", 0.2929, 0, 0.2346]], "relaxed_in": "r²SCAN+rVV10", "starting_structure": "a calculated one from the Open Quantum Materials Database"}, "ground_state": {"method": "r²SCAN+rVV10", "program": "dft", "energy_above_hull_meV_per_atom": 1, "magnetic_order": "none"}, "run_times": {"this_property": ["r²SCAN+rVV10 single point with electric field gradients (12 atoms, 100 k-points): 9 s on 16 vCPUs (AMD EPYC)."]}}